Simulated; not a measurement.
{"formula": "RhF4", "space_group": "Cmmm", "property": "relaxed structure and formation energy", "method": {"name": "r²SCAN+rVV10", "program": "dft", "known_error": "On crystals of molecules or chains in our tests, it missed measured formation enthalpies by 0.07 eV per atom and volumes by 3% on average; but in 131 F-rich crystals, r²SCAN+rVV10, mostly without a U, made every volume smaller than the measured one, by 6% on average. Its competing phases and elements may have used any of our builds. Put on one zero, their energies agreed within 0.13 meV per atom in nine of ten, but about one magnetic run in fifty ended in another state."}, "notes": ["The hull is built from a list of measured and predicted phases of these elements, in the same method. Most of those were relaxed by a learned potential and then loosely by DFT, which in a few left the potential's cell as it was.", "In our tests the cohesive energies of 22 transition metals missed by 0.4 eV per atom on average, and a compound carries its elements' errors in proportion.", "A label such as F1 counts that element's sites, in the structure's order.", "The formation energy is relative to fcc Rh and F₂ molecules.", "Its gap is called direct or indirect in the zone of the magnetic cell, which is twice as large as the crystal's primitive cell and folds its bands.", "Without a U, the gap in r²SCAN+rVV10 of a compound with moments on an open d shell can be several times too narrow.", "The calculation leaves out spin–orbit coupling, which is strong on Rh, and can change or remove the moments, and with them the order and any gap.", "r²SCAN+rVV10 can choose the wrong magnetic order, or give one to a crystal that really has none."], "structure": {"cell": {"a": 5.705, "b": 7.029, "c": 3.063}, "sites": [["Rh", "2a", 0, 0, 0], ["F", "4h", 0.2175, 0, 0.5], ["F", "4i", 0, 0.2644, 0]], "relaxed_in": "r²SCAN+rVV10", "before_relaxation": {"source": "a calculated one from the Open Quantum Materials Database", "space_group": "Cmmm", "cell": {"a": 5.948, "b": 6.168, "c": 3.029}, "sites": [["Rh", "2a", 0, 0, 0], ["F", "4h", 0.2136, 0, 0.5], ["F", "4i", 0, 0.3043, 0]]}}, "values": {"formation_energy_eV_per_atom": -1.603, "energy_above_hull_meV_per_atom": 63, "cohesive_energy_eV_per_atom": 3.48, "band_gap_eV": 0.21, "gap_is_direct": false, "least_direct_gap_eV": 0.27, "density_g_per_cm3": 4.84, "volume_Å3_per_atom": 12.28, "magnetic_order": "antiferromagnetic", "kind_of_order_is_decided_in_this_method": true, "net_moment_μB_per_formula_unit": 0.0, "dimensions_of_bonding": 1, "is_polar": false, "nearest_neighbours_Å": {"Rh–F": 1.86}, "neighbours": {"Rh": "6 F (2 at 1.86 and 4 at 1.97 Å) [RhF₆ octahedron, angles 78 to 102°]", "F1": "2 Rh at 1.97 Å (102° apart)", "F2": "1 Rh at 1.86 Å"}, "shortest_distances_of_other_pairs_Å": {"Rh–Rh": 3.06}, "lowest_mixture_of_other_formulas": [{"formula": "RhF5", "space_group": "P2_1/c", "share_of_atoms": 0.6, "formation_energy_eV_per_atom": -1.552, "structure_is_from": "the Materials Project"}, {"formula": "RhF3", "space_group": "R-3c", "share_of_atoms": 0.4, "formation_energy_eV_per_atom": -1.832, "structure_is_from": "the Materials Project"}], "energy_above_that_mixture_meV_per_atom": 61}, "notes_on_the_results": {"notes": ["DFT reaches this structure both by itself and after a learned potential has taken the relaxation's first steps. No distortion of lower symmetry was looked for, except any that an order of spins or orbitals brings, so the crystal may be unstable against one.", "Through its 6 F, Rh shares edges with 2 Rh.", "The strongest bonds, judged by their lengths, form chains, and the shortest contact between those is F–F at 2.77 Å.", "The crystal lies 63 meV per atom above another structure of this formula, one built by analogy with a form of IrF₄, in space group Fdd2. That structure has a formation energy of −1.666 eV per atom and 12.1 Å³ per atom, and is listed with 10 atoms in its primitive cell. On its own mesh of k-points, that structure's gap is 0.2 eV in r²SCAN+rVV10 (a full calculation may find another magnetic order, and a gap that differs by about 1 eV)."]}, "run_times": {"relaxation_and_ground_state": ["The learned potential PET-MAD, first guess at the structure, which DFT may not use (5 atoms): 11 s on 4 vCPUs (Intel Xeon).", "r²SCAN+rVV10 single point, 13 runs: from 4 s (5 atoms, 128 k-points, spin-polarised) to 9 s (10 atoms, 216 k-points, spin-polarised, light settings) on 4 vCPUs (AMD EPYC), summing to 86 s.", "r²SCAN+rVV10 single point, 5 runs (spin-polarised, light settings): from 3 s (10 atoms, 256 k-points) to 9 s (20 atoms, 128 k-points) on 16 vCPUs, summing to 37 s.", "r²SCAN+rVV10 relaxation, 6 runs (spin-polarised): from 4 s (10 atoms, 180 k-points, 2 steps) to 34 s (10 atoms, 768 k-points, 7 steps) on 16 vCPUs, summing to 92 s.", "r²SCAN+rVV10 relaxation, 2 runs (5 atoms, spin-polarised): 5 s (252 k-points, 2 steps) and 11 s (250 k-points, 8 steps) on 4 vCPUs (AMD EPYC).", "r²SCAN+rVV10 single point with band energies, 2 runs (10 atoms, 768 k-points, spin-polarised): 5 s (bands at 14 k-points) and 7 s (bands at 189 k-points) on 16 vCPUs (AMD EPYC).", "Together these used 45 vCPU-minutes."]}}